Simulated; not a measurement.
{"formula": "PbZnCo2F8", "space_group": "P2/m", "property": "effective masses", "method": {"name": "r²SCAN+U without spin–orbit coupling or phonons, as the bare bands' conductivity masses, averaged over each edge's carriers at 300 K", "program": "The DFT code and BoltzTraP2 26.3.1"}, "notes": ["A carrier's mass is the harmonic mean over directions.", "The distance to the next band is the least at one k-point, among the states within 0.1 eV of the edge.", "Spin–orbit coupling on its heavy atoms can change the masses markedly.", "The moments are held in their order, which a real crystal may have lost at 300 K. Another order, even of nearly the same energy, can halve or double a heavy mass.", "Values are capped at 50 mₑ. A heavier mass is only rough, and the interpolation's noise can make it far too light.", "These masses can depend strongly on the U, and with the same U two codes differed by a quarter in one of our tests. Real carriers in such a crystal may hop as small polarons, which are left out.", "The remaining notes are on the crystal's structure and ground state.", "In our tests on five chlorides and bromides, the gap in r²SCAN with a U was up to 1.5 eV too narrow. We have tested no fluoride, whose gap may be several eV too narrow.", "r²SCAN+U can choose the wrong magnetic order, or give one to a crystal that really has none."], "caution": "Some of these results are doubtful; see the notes after them.", "structure": {"cell": {"a": 4.886, "b": 6.694, "c": 4.931, "beta": 91.48}, "sites": [["Pb", "1a", 0, 0, 0], ["Zn", "1b", 0, 0.5, 0], ["Co", "2l", 0.5, 0.2653, 0.5], ["F", "2m", 0.3725, 0, 0.7003], ["F", "2n", 0.3195, 0.5, 0.7123], ["F", "4o", 0.1876, 0.2884, 0.2287]], "relaxed_in": "r²SCAN+U (U = 2.3 eV on Co)", "starting_structure": "a calculated one from the Alexandria database"}, "values": {"electron_mass_mₑ": "over 50", "electron_masses_by_direction_mₑ": {"along [101]": "over 50", "along b": "over 50", "along [10−1]": "over 50"}, "electron_density_of_states_mass_mₑ": 38, "effective_density_of_conduction_states_at_300_K_per_cm3": 5.8e+21, "distance_to_the_next_conduction_band_of_its_spin_eV": 0.03, "hole_mass_mₑ": 3.1, "hole_masses_by_direction_mₑ": {"at 8° from a": 2.2, "at 8° from the normal to the ab plane": 2.7, "along b": 7.4}, "hole_density_of_states_mass_mₑ": 3.0, "effective_density_of_valence_states_at_300_K_per_cm3": 1.3e+20, "distance_to_the_next_valence_band_of_its_spin_eV": 0.06}, "ground_state": {"method": "r²SCAN+U", "program": "dft", "energy_above_hull_meV_per_atom": 75, "magnetic_order": "antiferromagnetic"}, "notes_on_the_results": {"notes": ["Electrons: 240 mₑ along [101], 1300 along b and 2000 along [10−1], with a harmonic mean of 550. Their density-of-states mass, with all bands and valleys, is 37.8 mₑ. At the edge's own wavevector, the next band of its spin lies 0.03 eV higher. Among the states within 0.1 eV of the edge, that vertical distance is no smaller.", "The magnetic cell is twice as large as the crystal's primitive cell. That folds the bands, so the next band can be the same one, brought from another wavevector."], "on_the_method": {"known_error": "We have no test on magnets or on bands as narrow as its electrons' and holes', whose masses depend strongly on the functional and the U, and whose real carriers often hop as small polarons."}}, "run_times": {"this_property": ["r²SCAN+U single point with band energies, 4 runs (24 atoms, 128 k-points, spin-polarised): from 34 s (bands at 172 k-points) to 2.6 min (bands at 320 k-points) on 16 vCPUs, summing to 5.5 min.", "BoltzTraP2, band interpolation and Boltzmann transport (24 atoms, 14 bands, 188 irreducible k-points): 8 s on 4 vCPUs (Intel Xeon).", "Together these used 89 vCPU-minutes."]}}